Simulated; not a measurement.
{"material": "Os(0001) on PbF₂(110) (fluorite structure)", "family": "metal films on oxides and halides", "design": {"metal": "Os(0001)", "substrate": "PbF2(110)"}, "interface": "Os(0001) on PbF₂(110) (fluorite structure)", "metal_structure": "hcp", "model": "A clean film on a clean face, at 0 K. It is strained to a common cell with at least six of its atoms to a layer, and never to a smaller one or a multiple of that, even where the two lattices match, so it usually meets the face at many different sites. The work of adhesion is the work to part them, or twice the metal's surface energy if that is less. The contact angle follows from it by the Young–Dupré equation.", "method": "r²SCAN+rVV10 with PAW at 450 eV, in the DFT code. The learned potential PET-MAD searched for the face's reconstruction and the film's placing, and DFT relaxed the lowest that it found, with the ceramic's lower half held and the film's outer layers rigid. There is no dipole correction. Each material's crystal and surface energy, and an insulator's band edges, were calculated once beforehand, and aren't among this design's timed runs.", "check_against_measurements": {"summary": "The work of adhesion was compared with published wetting, mostly read at second hand (Harding 1970, Ogino 1973, Li 1992, Gladkikh 2015, and others). Nearly all is of liquid drops, whose works were divided by 0.78, the median ratio of the liquids' measured tensions to the calculated surface energies. On 46 pairs, changes were 0.73 J/m² off, against 0.84 for predicting none, but changes of substrate alone were no better than predicting none, and Fe, Co and Ni on silica came out about 1 J/m² too low. So the least change is supported only for a change of metal. A single contact angle, fitted to all pairs, does better, at 0.60. Pairs that reacted in the laboratory were left out, though some are allowed here, such as Ti on MgO. The angle was not scored, and the height and the barrier are unchecked. Three pairs that were found later, on Y₂O₃ and BaTiO₃, were missed by 0.4 to 0.6 J/m², and leave those figures nearly as they are. Only 16 of the listed crystals were compared, so the rest are unchecked, as are films of Sb, Bi and compounds.", "properties": {"work of adhesion": {"bar": "missed, with an error in a change of 0.73 J/m² where at most 0.45 was allowed, and 73% of signs right where 80% were needed", "least_change_taken_as_resolved": "0.8 J/m²"}}, "failed": {"a work of adhesion's change between two substrates": "an error in a change of 0.68 J/m², against a bar of 0.45 and 0.60 for predicting no change"}}, "warnings": ["There is no spin–orbit coupling, which weakens the bonds of metallic bismuth, and lowers the conduction edge of a compound of lead or bismuth."], "caution": "Some of these results are doubtful; see the notes after them.", "work_of_adhesion_J_per_m2": 0.81, "work_to_part_J_per_m2": 0.81, "work_to_part_before_sides_relax_J_per_m2": 1.39, "work_to_part_by_PET_MAD_J_per_m2": 0.47, "given_back_as_sides_relax_J_per_m2": {"film": 0.03, "ceramic": 0.55}, "contact_angle_degrees": 141, "metal_surface_energy_J_per_m2": 3.64, "ceramic_surface_energy_mean_of_both_faces_J_per_m2": 0.43, "first_layer_above_highest_ceramic_atom_angstrom": 2.14, "first_layer_to_nearest_ceramic_atom": {"Os–F": {"least_angstrom": 2.12, "mean_angstrom": 3.05, "film_atoms": 15, "film_atoms_near_the_least": 5, "near_means_within_angstrom": 0.35}, "Os–Pb": {"least_angstrom": 2.72, "mean_angstrom": 3.38, "film_atoms": 15, "film_atoms_near_the_least": 4, "near_means_within_angstrom": 0.35}}, "in_the_top_angstrom_of_a_cell_of_the_bare_face": "1 Pb and 2 F", "area_angstrom2": 98.1, "film_principal_strains": [0.0171, -0.0035], "angle_as_laid_between_film_shortest_in_plane_bond_and_face_shortest_repeat_degrees": 25.2, "k_mesh": [4, 2, 1], "electron_barrier_with_HSE06_edges_eV": 2.25, "ceramic_HSE06_gap_on_its_mesh_eV": 5.75, "barrier_range_over_the_middle_atoms_eV": 0.86, "barrier_definition": "The bulk's HSE06 conduction edge, lined up on the electrostatic potential at the slab's middle atoms, less the slab's r²SCAN+rVV10 Fermi level. The range is the span of those atoms' line-ups. That span is between single sites of a thin, relaxed slab, and isn't the mean's error. In 173 test designs the innermost atoms alone moved the mean by at most about 0.25 eV.", "bulk_HSE06_and_r2SCAN_edges_seconds_on_16_CPUs": 18, "crystals": ["PbF₂ is indexed in Fm-3m, with a = 5.891 Å, as DFT relaxed it. It started from the Crystallography Open Database's entry 9014557, which PET-MAD relaxed first."], "structure_relaxed_by_PET_MAD": {"cell_angstrom": [[4.165, 5.891, 0.0], [-12.496, 5.891, 0.0], [0.0, 0.0, 26.282]], "elements": ["F", "F", "F", "F", "Pb", "Pb", "Pb", "Pb", "F", "F", "F", "F", "F", "F", "F", "F", "Pb", "Pb", "Pb", "Pb", "F", "F", "F", "F", "F", "F", "F", "F", "Pb", "Pb", "Pb", "Pb", "F", "F", "F", "F", "F", "F", "F", "F", "Pb", "Pb", "Pb", "Pb", "F", "F", "F", "F", "Os", "Os", "Os", "Os", "Os", "Os", "Os", "Os", "Os", "Os", "Os", "Os", "Os", "Os", "Os", "Os", "Os", "Os", "Os", "Os", "Os", "Os", "Os", "Os", "Os", "Os", "Os", "Os", "Os", "Os", "Os", "Os", "Os", "Os", "Os", "Os", "Os", "Os", "Os", "Os", "Os", "Os", "Os", "Os", "Os", "Os", "Os", "Os", "Os", "Os", "Os", "Os", "Os", "Os", "Os", "Os", "Os", "Os", "Os", "Os"], "positions_angstrom": [[-6.249, 7.258, 5.55], [-2.083, 7.258, 5.55], [-10.414, 7.258, 5.55], [-2.083, 1.367, 5.55], [-8.324, 5.89, 5.5], [-4.159, 5.89, 5.5], [-12.49, 5.89, 5.5], [0.007, 5.89, 5.5], [-6.249, 10.412, 5.549], [-6.249, 4.522, 5.549], [2.082, 4.522, 5.549], [-2.083, 4.522, 5.549], [-8.331, 10.309, 7.384], [-8.331, 4.418, 7.384], [-0.0, 4.418, 7.384], [-4.165, 4.418, 7.384], [-6.248, 8.836, 7.384], [-6.248, 2.945, 7.384], [2.083, 2.945, 7.384], [-2.083, 2.945, 7.384], [-8.331, 7.363, 7.384], [-4.165, 7.363, 7.384], [0.0, 1.473, 7.384], [0.0, 7.363, 7.384], [-6.304, 7.285, 9.516], [-1.961, 7.246, 9.51], [-10.528, 7.352, 9.69], [-2.098, 1.406, 9.66], [-8.266, 5.93, 9.632], [-4.191, 5.879, 9.531], [0.004, -0.014, 9.72], [-0.063, 5.868, 9.67], [-6.317, 10.355, 9.652], [-6.355, 4.482, 9.52], [2.14, 4.412, 9.725], [-1.926, 4.38, 9.66], [-8.259, 10.42, 12.03], [-7.756, 4.904, 12.057], [-0.227, 4.243, 12.072], [-4.19, 4.199, 11.267], [-6.195, 8.844, 11.617], [-6.283, 2.943, 11.615], [-10.381, 8.81, 11.628], [-2.199, 2.894, 11.619], [-8.237, 7.659, 11.44], [-4.202, 7.513, 11.248], [-0.029, 1.437, 12.038], [-0.424, 6.999, 12.057], [-10.627, 11.654, 14.383], [-10.933, 14.408, 14.386], [-8.158, 10.473, 14.299], [-8.411, 13.206, 14.299], [-8.681, 15.996, 14.308], [-5.63, 9.273, 14.375], [-5.903, 12.04, 14.378], [-6.175, 14.774, 14.4], [-3.17, 8.082, 14.367], [-3.443, 10.874, 14.286], [-3.71, 13.589, 14.362], [-0.623, 6.948, 14.299], [-0.886, 9.717, 14.369], [-1.175, 12.429, 14.372], [1.269, 11.274, 14.375], [-9.706, 10.354, 16.447], [-9.978, 13.094, 16.441], [-7.23, 9.175, 16.431], [-7.504, 11.916, 16.419], [-7.792, 14.668, 16.427], [-4.721, 7.988, 16.468], [-4.986, 10.739, 16.44], [-5.27, 13.478, 16.466], [-2.202, 6.814, 16.437], [-2.503, 9.571, 16.421], [-2.778, 12.3, 16.429], [-12.224, 11.531, 16.426], [-0.007, 8.377, 16.448], [-0.277, 11.136, 16.47], [-10.259, 15.854, 16.438], [-10.642, 11.654, 18.627], [-10.92, 14.403, 18.627], [-8.143, 10.476, 18.627], [-8.42, 13.225, 18.627], [-8.698, 15.974, 18.627], [-5.643, 9.298, 18.627], [-5.921, 12.047, 18.627], [-6.199, 14.796, 18.627], [-3.144, 8.12, 18.627], [-3.422, 10.869, 18.627], [-3.7, 13.618, 18.627], [-0.645, 6.942, 18.627], [-0.923, 9.691, 18.627], [-1.2, 12.44, 18.627], [1.299, 11.262, 18.627], [-9.716, 10.345, 20.782], [-9.994, 13.094, 20.782], [-7.217, 9.167, 20.782], [-7.495, 11.916, 20.782], [-7.772, 14.665, 20.782], [-4.718, 7.989, 20.782], [-4.996, 10.738, 20.782], [-5.273, 13.487, 20.782], [-2.219, 6.811, 20.782], [-2.496, 9.56, 20.782], [-2.774, 12.309, 20.782], [-12.215, 11.523, 20.782], [0.003, 8.382, 20.782], [-0.275, 11.131, 20.782], [-10.272, 15.843, 20.782]]}, "structure_relaxed_by_DFT": {"cell_angstrom": [[4.165, 5.891, 0.0], [-12.496, 5.891, 0.0], [0.0, 0.0, 26.282]], "elements": ["F", "F", "F", "F", "Pb", "Pb", "Pb", "Pb", "F", "F", "F", "F", "F", "F", "F", "F", "Pb", "Pb", "Pb", "Pb", "F", "F", "F", "F", "F", "F", "F", "F", "Pb", "Pb", "Pb", "Pb", "F", "F", "F", "F", "F", "F", "F", "F", "Pb", "Pb", "Pb", "Pb", "F", "F", "F", "F", "Os", "Os", "Os", "Os", "Os", "Os", "Os", "Os", "Os", "Os", "Os", "Os", "Os", "Os", "Os", "Os", "Os", "Os", "Os", "Os", "Os", "Os", "Os", "Os", "Os", "Os", "Os", "Os", "Os", "Os", "Os", "Os", "Os", "Os", "Os", "Os", "Os", "Os", "Os", "Os", "Os", "Os", "Os", "Os", "Os", "Os", "Os", "Os", "Os", "Os", "Os", "Os", "Os", "Os", "Os", "Os", "Os", "Os", "Os", "Os"], "positions_angstrom": [[-6.249, 7.258, 5.55], [-2.083, 7.258, 5.55], [-10.414, 7.258, 5.55], [-2.083, 1.367, 5.55], [-8.324, 5.89, 5.5], [-4.159, 5.89, 5.5], [-12.49, 5.89, 5.5], [0.007, 5.89, 5.5], [-6.249, 10.412, 5.549], [-6.249, 4.522, 5.549], [2.082, 4.522, 5.549], [-2.083, 4.522, 5.549], [-8.331, 10.309, 7.384], [-8.331, 4.418, 7.384], [0.0, 4.418, 7.384], [-4.165, 4.418, 7.384], [-6.248, 8.836, 7.384], [-6.248, 2.945, 7.384], [2.083, 2.945, 7.384], [-2.083, 2.945, 7.384], [-8.331, 7.363, 7.384], [-4.165, 7.363, 7.384], [0.0, 1.473, 7.384], [0.0, 7.363, 7.384], [-6.25, 7.114, 9.337], [-2.072, 7.144, 9.391], [-10.748, 7.364, 9.652], [-1.893, 1.482, 9.655], [-8.295, 5.93, 9.542], [-4.206, 5.975, 9.484], [0.015, -0.147, 9.622], [-0.015, 6.042, 9.624], [-6.254, 10.406, 9.527], [-6.36, 4.525, 9.392], [1.922, 4.408, 9.636], [-1.799, 4.425, 9.654], [-8.061, 10.611, 11.853], [-7.416, 5.177, 11.815], [-0.115, 4.323, 11.853], [-4.108, 3.1, 10.055], [-6.31, 8.787, 11.418], [-6.275, 3.023, 11.321], [-10.355, 8.823, 11.361], [-2.215, 2.975, 11.349], [-8.445, 8.519, 10.104], [-4.186, 8.406, 10.272], [0.043, 1.58, 11.845], [-0.406, 7.021, 11.892], [-10.455, 11.798, 14.058], [-10.759, 14.544, 14.057], [-7.97, 10.62, 14.008], [-8.236, 13.342, 14.0], [-8.501, 16.129, 14.006], [-5.426, 9.453, 14.05], [-5.704, 12.175, 14.047], [-5.987, 14.927, 14.067], [-3.016, 8.232, 14.045], [-3.255, 11.036, 13.986], [-3.526, 13.722, 14.034], [-0.455, 7.081, 14.008], [-0.714, 9.875, 14.038], [-0.995, 12.574, 14.045], [1.422, 11.429, 14.041], [-9.538, 10.507, 16.115], [-9.81, 13.226, 16.112], [-7.041, 9.307, 16.112], [-7.312, 12.067, 16.098], [-7.608, 14.809, 16.099], [-4.533, 8.134, 16.127], [-4.822, 10.885, 16.11], [-5.077, 13.619, 16.123], [-2.033, 6.956, 16.112], [-2.313, 9.71, 16.11], [-2.598, 12.463, 16.114], [-12.031, 11.668, 16.097], [0.165, 8.527, 16.108], [-0.096, 11.264, 16.114], [-10.085, 15.999, 16.11], [-10.46, 11.795, 18.249], [-10.737, 14.544, 18.249], [-7.96, 10.617, 18.249], [-8.238, 13.366, 18.249], [-8.516, 16.115, 18.249], [-5.461, 9.439, 18.249], [-5.739, 12.188, 18.249], [-6.016, 14.937, 18.249], [-2.962, 8.261, 18.249], [-3.24, 11.01, 18.249], [-3.517, 13.759, 18.249], [-0.463, 7.083, 18.249], [-0.74, 9.832, 18.249], [-1.018, 12.581, 18.249], [1.481, 11.402, 18.249], [-9.534, 10.486, 20.405], [-9.812, 13.235, 20.405], [-7.035, 9.308, 20.405], [-7.312, 12.057, 20.405], [-7.59, 14.806, 20.405], [-4.535, 8.13, 20.405], [-4.813, 10.879, 20.405], [-5.091, 13.628, 20.405], [-2.036, 6.952, 20.405], [-2.314, 9.701, 20.405], [-2.592, 12.45, 20.405], [-12.033, 11.664, 20.405], [0.185, 8.523, 20.405], [-0.092, 11.272, 20.405], [-10.089, 15.984, 20.405]]}, "notes_on_the_results": {"warnings": ["The ceramic's top, from which the height is taken, is at its highest F, and 0.36 Å above the bare face's. Of the atoms in its outer 1 Å, 5 of 8 F have risen by 0.34 to 0.42 Å, 3 of 8 F have sunk by 1.20 to 1.42 Å and 4 of 4 Pb have sunk by 0.11 to 0.21 Å."]}, "run_times": ["search of a film's placings with PET-MAD (108 atoms): 171 s on 16 vCPUs (AMD EPYC).", "r²SCAN+rVV10 relaxation of a slab, 6 runs (48 to 108 atoms): 45 to 1,441 s each on 16 vCPUs (AMD EPYC, Intel Xeon).", "r²SCAN+rVV10 levels of a slab (108 atoms): 172 s on 16 vCPUs (Intel Xeon)."]}